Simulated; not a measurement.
{"fragment": "IrO(chd)", "formula": "IrC6H8O", "abbreviations": {"chd": "1,3-cyclohexadiene, C6H8"}, "face": "Ir(111)", "about": "Part of a network of reactions for the thermal atomic layer deposition of Ir on itself. The slab was cut from the crystal at rev-vdW-DF2's lattice (a = 3.859 Å), and is 11.1 Å thick, with its lowest 67% of atoms held. In rev-vdW-DF2's tests of this slab with Cl, CO and an adatom, a finer k-mesh than the energies' moved an energy of adsorption by up to 0.02 eV (1.0%), a wider cell (where the site was the same) by 0.05 eV (2.3%), and more held layers by 0.06 eV (2.9%), where the percentages are of those energies' mean size.", "method": "Plane-wave PAW DFT. rev-vdW-DF2 made the structures and vibrations, from starts that learned potentials proposed, and r²SCAN+rVV10, optB88-vdW and RPBE are single points on those structures. optB88-vdW is close kin to rev-vdW-DF2, so their agreement shows little, and RPBE has no dispersion, so it binds large fragments too weakly. A star marks what is adsorbed. Each fragment is alone in its cell on a clean face, where a film that grows is crowded and rough. Energies are electronic, with no zero-point energy unless they say so. The slab is Ir96, with its lowest 64 atoms held, in a cell of 1.03 nm² by 30 Å, with a dipole correction. Its k-mesh is 2×2 shifted for structures and 3×3 shifted for energies, which are extrapolated from a Gaussian smearing of 0.2 eV. Each energy had a search for lower electronic states. rev-vdW-DF2's also tested for a magnet, and the other methods have spin only where it found one. Free molecules and solids were relaxed in rev-vdW-DF2 too, in cells and meshes of their own, and each method has one cutoff for them and the slab. Atoms count as bonded within 1.22 times the sum of their covalent radii plus 0.1 Å, and hollows of different stacking aren't told apart. Wavenumbers are with the slab held still, so by the reduced mass the stretch of a bond to one of its atoms is too low, by up to about half where that atom is much the lighter.", "search": "The learned potential PET-MAD relaxed 64 starts, which were made by docking it at random sites. It then tried 32 changes to the lowest. Another learned potential relaxed 96 more starts. DFT relaxed 6 of the proposed structures. Its state came from none of those searches' starts, but from a second search or a saddle's descent.", "known_errors": ["Against 9 binding energies of H, O and small molecules on Ru, Rh and Ir, derived from measurements, the mean absolute error was 0.33 eV (29% of the mean size) in rev-vdW-DF2, 0.49 (43%) in r²SCAN+rVV10, 0.33 (29%) in optB88-vdW and 0.29 (25%) in RPBE. In rev-vdW-DF2, all of them were too strong. RPBE's error is mostly that of NH₃ and two alkanes, which it binds too weakly or not at all. In rev-vdW-DF2, 7 differences between them of over 0.2 eV (0.61 on average) were 25% off, and 100% had the right sign. So rev-vdW-DF2 missed our pass mark (0.2 eV and 25%, with differences under 50% off and 85% right in sign). Trends between faces are barely tested. No measured case had a halogen, a precursor or a large ligand, or was on Mo or a compound.", "In all 26 whole reactions that were checked against tabulated enthalpies (of metal halides, carbonyls and RuO₄), all four methods put the way from the gaseous precursor to the film too far uphill, by a mean 1.6 to 1.9 eV a molecule (47% to 57% of the mean size). Their spread doesn't show this error, and how it's shared among the steps is unknown.", "A random 75 early fragments were searched again, about three times as hard and from another seed. In rev-vdW-DF2 that found a state over 0.1 eV lower (3% of a mean formation energy) in 6 of them, by at most 0.8 eV. The larger ones among them had had about 50 to 65 starts on PET-MAD, where later ones have 112."], "first_starts_that_became_something_else_on_PET-MAD": {"Ir(cyclo[CH2CH2CHCHOCHCH])*": 1}, "formation_energy_eV": {"reaction": "Ir(solid) + 6 CH4(g) + H2O(g) → IrO(chd)* + 9 H2(g)", "rev-vdW-DF2": 5.96, "r²SCAN+rVV10": 6.37, "optB88-vdW": 5.91, "RPBE": 8.45, "range": "2.54 eV, 38% of their mean size (0.46 eV without RPBE)", "signs": "agree"}, "in_rev-vdW-DF2": {"bonded": "Ir to 3 Ir; C to 1 Ir (×3); O to 1 Ir", "bonds_to_the_slab_Å": {"Ir1–Ir(s)": [2.46, 2.47, 2.85], "C2–Ir(s)": [2.26], "C4–Ir(s)": [2.34], "C6–Ir(s)": [2.15], "O16–Ir(s)": [2.05]}, "own_bonds_Å": {"C2–C4": 1.44, "C4–C6": 1.47, "C6–C8": 1.53, "C8–C11": 1.53, "Ir1–C14": 2.04, "C2–C14": 1.5, "C11–C14": 1.53, "Ir1–O16": 1.84}, "bader_charge_e": -0.36, "bader_charges_e": {"Ir1": 0.54, "C2": -0.1, "C4": -0.12, "C6": -0.08, "C8": 0.04, "C11": 0.04, "C14": -0.12, "O16": -0.75}, "work_function_eV": {"clean": 5.75, "with_it": 4.59}, "d_band_centre_of_the_bonded_atoms_when_clean_eV": -2.13, "largest_move_of_a_slab_atom_Å": 0.24, "wavenumbers_cm-1": "67 89 104 117 143 161 180 223 247 316 330 391 441 522 544 597 667 695 795 815 848 883 900 912 950 973 1031 1047 1091 1117 1163 1172 1264 1270 1295 1312 1326 1358 1416 1424 2795 2879 2914 2919 2960 2969 2976 3043", "poses_and_their_eV_above_it_on_the_structures_mesh": [["Ir to 3 Ir; C to 1 Ir (×3); O to 1 Ir", 0.0], ["Ir to 3 Ir; C to 1 Ir (×2); O to 1 Ir", 0.19], ["Ir to 3 Ir; O to 2 Ir", 0.23], ["Ir to 3 Ir; O to 2 Ir", 0.29], ["Ir to 4 Ir; C to 1 Ir; O to 1 Ir", 0.31]], "structure_Å": "Ir1 0.00 0.00 1.97; C2 0.01 -2.69 2.50; H3 0.94 -3.24 2.66; C4 -1.16 -3.42 2.10; H5 -1.06 -4.53 2.14; C6 -2.52 -2.89 2.23; H7 -3.22 -3.69 2.48; C8 -2.70 -1.66 3.12; H9 -3.65 -1.78 3.68; H10 -2.82 -0.74 2.52; C11 -1.53 -1.47 4.09; H12 -1.51 -2.29 4.83; H13 -1.65 -0.53 4.65; C14 -0.18 -1.48 3.36; H15 0.67 -1.37 4.06; O16 -0.03 1.83 2.14; Ir(s) -1.49 -0.26 0.02; Ir(s) 1.49 -0.31 0.03; Ir(s) -0.02 2.17 0.11; Ir(s) 0.00 -2.60 0.24; Ir(s) -2.80 -2.62 0.11"}, "notes_on_the_results": {"doubts": ["It has a ring that lies on the slab, and holds its Ir by only one carbon, so it's well on the way to splitting."]}, "run_times": ["a search for a fragment's poses with the learned potential PET-MAD (112 atoms): 276 s on 16 vCPUs (AMD EPYC).", "relaxations with a learned potential, and not DFT (112 atoms): 16 s on one shared H100.", "rev-vdW-DF2 relaxation of a slab, 7 runs (96 to 112 atoms): 58 to 488 s each on 16 vCPUs (AMD EPYC, Intel Xeon).", "rev-vdW-DF2 single point on a slab, with a search for lower electronic states, 3 runs (96 to 112 atoms): 37 to 1,751 s each on 16 vCPUs (AMD EPYC, Intel Xeon).", "r²SCAN+rVV10 single point on a slab, with a search for lower electronic states, 2 runs (96 to 112 atoms): 276 to 658 s each on 16 vCPUs (AMD EPYC, Intel Xeon).", "optB88-vdW single point on a slab, with a search for lower electronic states, 2 runs (96 to 112 atoms): 70 to 225 s each on 16 vCPUs (AMD EPYC, Intel Xeon).", "RPBE single point on a slab, with a search for lower electronic states, 2 runs (96 to 112 atoms): 52 to 109 s each on 16 vCPUs (AMD EPYC).", "rev-vdW-DF2 force constants of an adsorbate by finite differences in the DFT code, 3 runs (112 atoms): 939 to 1,931 s each on 16 vCPUs (AMD EPYC, Intel Xeon)."]}